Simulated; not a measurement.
{"formula": "NiPdPtAu", "space_group": "P4mm", "property": "orbital make-up of the electronic states", "method": {"name": "r²SCAN, with Löwdin's projections of the states", "program": "our DFT code", "known_error": "In our tests on 61 crystals, our DFT code and VASP agreed within 0.05 eV on a centre and 1 point on a share nine times in ten, but another choice of orbitals often changes a share by 10 to 60% of itself, and typically moves a centre by 0.1 eV, or by 0.3 for an early metal's d and 0.7 for a metal's p."}, "notes": ["Our DFT code projects the states on free atoms' orbitals, made orthogonal by Löwdin's method, and our own script averages over energy, so counts and shares are approximate.", "A shell's centre is the mean energy of the middle 80% of its filled states, over all its element's atoms, and its marks are the means around their 10% and 90% points. Its count includes its share of the bonds, so a formally empty shell has one too.", "Energies are from the Fermi level, and states are counted down to −12 eV. A shell may have gaps between its marks, so its centre is a mean and needn't be a level. Weight in a distant band can pull a mark far out, and the centre too.", "Densities of states are of both spins, and are converged to about 5%, except beside narrow peaks and in dips. Those at the Fermi level are averaged over about 0.1 eV, so beside a steep edge they take in its tail.", "The rest of the states lies in shells that aren't named, such as most elements' outer s, or in no orbital, as between the atoms. Most metals' empty p shells aren't projected on, so their neighbours' counts and shares take in part of that weight.", "These states are calculated without spin–orbit coupling, which would split Au 5d and Pt 5d.", "The remaining notes are on the crystal's structure and ground state.", "r²SCAN can give a metal moments that are too large, or that the real one lacks, and can choose the wrong order."], "values": {"filled_shells": {"Ni 3d": {"electrons_per_atom": 8.6, "centre_eV": -2.3, "lower_mark_eV": -4.5, "upper_mark_eV": -0.7}, "Pd 4d": {"electrons_per_atom": 9.4, "centre_eV": -2.73, "lower_mark_eV": -5.0, "upper_mark_eV": -0.9}, "Pt 5d": {"electrons_per_atom": 9.1, "centre_eV": -3.25, "lower_mark_eV": -5.8, "upper_mark_eV": -0.9}, "Au 5d": {"electrons_per_atom": 9.7, "centre_eV": -4.26, "lower_mark_eV": -6.2, "upper_mark_eV": -1.8}}, "states_at_the_fermi_level_per_eV_per_atom": 0.67, "mean_states_per_eV_per_atom_in_ranges_from_the_fermi_level": {"−1.5 to 0 eV": 1.42, "−0.3 to 0 eV": 0.61, "0 to 0.3 eV": 0.79, "0 to 1.5 eV": 0.48}, "shares_at_the_fermi_level_percent": {"Ni 3d": 39, "Pt 5d": 20, "Pd 4d": 19, "Au 5d": 5, "the rest": 17}, "states_at_the_fermi_level_per_eV_per_atom_of_its_element": {"Ni 3d": 1.04, "Pd 4d": 0.52, "Pt 5d": 0.53, "Au 5d": 0.15}}, "structure": {"cell": {"a": 2.801, "c": 7.478}, "sites": [["Ni", "1a", 0, 0, 0], ["Pd", "1b", 0.5, 0.5, 0.2213], ["Pt", "1b", 0.5, 0.5, 0.7824], ["Au", "1a", 0, 0, 0.4982]], "relaxed_in": "r²SCAN", "starting_structure": "a calculated one from the Alexandria database"}, "ground_state": {"method": "r²SCAN", "program": "our DFT code", "energy_above_hull_meV_per_atom": 70, "magnetic_order": "ferromagnetic"}, "notes_on_the_results": {"notes": ["Within 1.5 eV of the Fermi level the density of states, per eV and atom and averaged over about 0.1 eV, is highest (2.24) at −1.45 eV. Within 1.5 eV of the Fermi level it is lowest (0.23) at the upper end of that range."]}, "run_times": {"this_property": ["Our DFT code, r²SCAN single point with density of states (4 atoms, 845 k-points, 4,761-point k-mesh for the density of states, spin-polarised): 66 s on 4 vCPUs (AMD EPYC)."]}}